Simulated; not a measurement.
{"formula": "Y6Fe2Cu", "space_group": "Immm", "property": "altermagnetism and spin splitting", "method": {"name": "r²SCAN", "program": "dft", "known_error": "Its classing of a given order agreed with a second analysis for all 137 antiferromagnets in our tests, so it is as sure as the calculated order and structure."}, "notes": ["These values belong to the calculated collinear order, which may well not be the real one, and another order would have others.", "The remaining notes are on the crystal's structure and ground state.", "r²SCAN puts the magnetic metals Cr, Fe and Co too low in energy beside many of their compounds, so one that has been made can seem unstable, most of all where that element is among its competing phases.", "r²SCAN can give a metal moments that are too large, or that the real one lacks, and can choose the wrong order."], "values": {"is_altermagnet": false, "largest_spin_moment_within_a_sphere_μB": 2.43}, "structure": {"cell": {"a": 9.699, "b": 9.403, "c": 9.894}, "sites": [["Y", "8l", 0, 0.3082, 0.246], ["Y", "8m", 0.1987, 0, 0.1823], ["Y", "8n", 0.2669, 0.321, 0], ["Fe", "4g", 0, 0.1244, 0], ["Fe", "4i", 0, 0, 0.3903], ["Cu", "2b", 0, 0.5, 0.5], ["Cu", "2d", 0.5, 0, 0.5]], "relaxed_in": "r²SCAN", "starting_structure": "a guess, made by putting other elements into a known structure and scaling its cell"}, "ground_state": {"method": "r²SCAN", "program": "dft", "energy_above_hull_meV_per_atom": 100, "magnetic_order": "antiferromagnetic"}, "notes_on_the_results": {"notes": ["In the calculated order, spins are parallel out to 4.04 Å, and opposed in all of the Fe1–Fe2 pairs at 6.10 Å and in none at 6.14 Å. An element's sites are numbered as they come in the structure. The real crystal's pattern can be another.", "It isn't an altermagnet, since a translation takes one spin's atoms to the other's, which makes the two spins' bands the same at every k-point. None of the orders that were searched is one."]}}